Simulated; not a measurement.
{"fragment": "O", "formula": "O", "covered_by": "F*, 12 in the cell, or 10.8 a nm²", "face": "Mo(321)", "about": "Part of a network of reactions for the thermal atomic layer deposition of Mo on itself. The slab was cut from the crystal at rev-vdW-DF2's lattice (a = 3.149 Å), and is 8.2 Å thick, with its lowest 45% of atoms held. It has narrow (110) terraces, between close-packed steps. In rev-vdW-DF2's tests of this slab with Cl, CO and an adatom, a finer k-mesh than the energies' moved an energy of adsorption by up to 0.02 eV (0.9%), a wider cell (where the site was the same) by 0.010 eV (0.5%), and more held layers by 0.007 eV (0.4%), where the percentages are of those energies' mean size.", "method": "Plane-wave PAW DFT in our DFT code. rev-vdW-DF2 made the structures and vibrations, from starts that learned potentials proposed, and r²SCAN+rVV10, optB88-vdW and RPBE are single points on those structures. optB88-vdW is close kin to rev-vdW-DF2, so their agreement shows little. RPBE has no dispersion, so it binds large fragments too weakly, to the slab and to each other. A star marks what is adsorbed. Energies are electronic, with no zero-point energy unless they say so. PET-MAD ran with D3 dispersion. The slab is Mo66, with its lowest 30 atoms held, in a cell of 1.11 nm² by 22.5 Å, with a dipole correction. Its k-mesh is 2×2 shifted for structures and 3×3 for energies, which are extrapolated from a Gaussian smearing of 0.2 eV. Each energy had a search for lower electronic states. rev-vdW-DF2's also tested for a magnet, and the other methods have spin only where it found one. In a bond or a structure the slab's atoms are marked (s) and the layer's (l), and z is from the slab's highest atom under the layer alone. Atoms count as bonded within 1.22 times the sum of their covalent radii plus 0.1 Å, and hollows of different stacking aren't told apart. Wavenumbers are with the slab held still, so by the reduced mass the stretch of a bond to one of its atoms is too low, by up to about half where that atom is much the lighter. The layer is held still too, so the stretch of a heavy atom's bond to one of its light atoms can be several times too low. The layer's copies are spectators, and whatever the equation names is added to them. Every structure has that same count, which stay whole on the slab but are arranged anew, and its energy is taken against the layer alone, as its own search arranged it, which needn't be the lowest way. What is added can squeeze the spectators into the rest of a small cell, which can cost more than on a wide face at this coverage. Only a metal atom that is added, bare or in a complex, may bond to spectators, and not if one of its ligands is their like. Any other bond to one counts as another species, and so as another step. Whether such a layer would form, or last at a process's temperature, isn't tested here.", "the_layer_alone_in_rev-vdW-DF2": {"copies_by_their_bonds": {"F to 2 Mo": 6, "F to 3 Mo": 6}}, "known_errors": ["Against 9 binding energies of H, O and small molecules on Ru, Rh and Ir, derived from measurements, the mean absolute error was 0.33 eV (29% of the mean size) in rev-vdW-DF2, 0.49 (43%) in r²SCAN+rVV10, 0.33 (29%) in optB88-vdW and 0.29 (25%) in RPBE. In rev-vdW-DF2, all of them were too strong. RPBE's error is mostly that of NH₃ and two alkanes, which it binds too weakly or not at all. In rev-vdW-DF2, 7 differences between them of over 0.2 eV (0.61 on average) were 25% off, and 100% had the right sign. So rev-vdW-DF2 missed our pass mark (0.2 eV and 25%, with differences under 50% off and 85% right in sign). Trends between faces are barely tested. No measured case had a halogen, a precursor or a large ligand, or was on Mo or a compound.", "That check is of clean faces. Among spectators only two values were checked, water's binding among O on Ru and CO's barrier to burning among O on Rh (with 0.44 of a layer, against the measured 0.5), and the mean absolute error was 0.18 eV (20% of the mean size) in rev-vdW-DF2, 0.33 (37%) in r²SCAN+rVV10, 0.18 (21%) in optB88-vdW and 0.27 (30%) in RPBE. These are too few for a pass.", "A lower arrangement may exist. A fragment that is no step's reactant has seldom had such a start.", "Of 161 random states and tops on covered faces, a search twice as long from another seed found one lower by over 0.1 eV for 29 (18%), by 1.12 eV at most, and only a higher one for 25. It found one for 1 of the 2 that had none.", "In 14 random cases with no spin in the narrower cells, VASP's r²SCAN+rVV10 gave the saddles' heights over their two ends within 0.008 eV of this program's on average (1.0% of their mean size), and 0.04 eV at worst."], "search": "The learned potential PET-MAD relaxed 68 starts, and then 32 changes to the lowest. Another learned potential relaxed the lowest again. DFT relaxed 4 of the proposed structures.", "reaction": "H2O(g) → O* + H2(g)", "its_energy_eV": {"covered": {"rev-vdW-DF2": -1.22, "r²SCAN+rVV10": -1.31, "optB88-vdW": -1.27, "RPBE": -0.68, "range": "0.63 eV, 56% of their mean size (0.09 eV without RPBE)", "signs": "agree"}, "clean": {"rev-vdW-DF2": -1.82, "r²SCAN+rVV10": -1.94, "optB88-vdW": -1.89, "RPBE": -1.43}}, "rise_from_the_clean_face_eV": {"rev-vdW-DF2": 0.6, "r²SCAN+rVV10": 0.64, "optB88-vdW": 0.61, "RPBE": 0.74, "range": "0.14 eV, 22% of their mean size (0.04 eV without RPBE)", "signs": "agree"}, "in_rev-vdW-DF2": {"bonded": "O to 3 Mo", "bonded_on_the_clean_face": "O to 3 Mo", "bonds_to_the_slab_Å": {"O1–Mo(s)": [1.99, 2.04, 2.08]}, "bader_charge_e": -1.03, "work_function_eV": {"the_layer_alone": 5.56, "with_it": 5.83}, "wavenumbers_cm-1": "363 417 533", "to_the_nearest_spectators_Å": ["O1–F(l) 2.73", "O1–F(l) 2.79", "O1–F(l) 3.28"], "structure_Å": "O1 0.00 0.00 -0.01; Mo(s) -1.09 -0.81 -1.59; Mo(s) -0.10 1.80 -0.86; Mo(s) 1.87 -0.04 -0.82; F(l) 1.98 -1.86 0.25; F(l) -2.04 1.88 0.28; F(l) -1.89 -2.20 1.52"}, "run_times": ["a search for a fragment's layers with the learned potential PET-MAD (92 atoms): 2,393 s on 16 vCPUs (AMD EPYC).", "anneals by molecular dynamics, and relaxations with a learned potential, and not DFT (78 atoms): 131 s on one shared H100.", "relaxations with a learned potential, and not DFT, 2 runs (78 to 79 atoms): 2 s each on one shared H100.", "rev-vdW-DF2 relaxation of a slab in our DFT code, 8 runs (78 to 79 atoms): 66 to 220 s each on 16 vCPUs (AMD EPYC, Intel Xeon).", "rev-vdW-DF2 single point on a slab in our DFT code, with a search for lower electronic states, 4 runs (78 to 79 atoms): 32 to 962 s each on 16 vCPUs (AMD EPYC, Intel Xeon).", "a search for a fragment's poses with the learned potential PET-MAD (67 atoms): 57 s on 16 vCPUs (AMD EPYC).", "a search for a fragment's poses among spectators with the learned potential PET-MAD (79 atoms): 253 s on 16 vCPUs (Intel Xeon).", "r²SCAN+rVV10 single point on a slab in our DFT code, with a search for lower electronic states, 2 runs (78 to 79 atoms): 141 to 258 s each on 16 vCPUs (AMD EPYC, Intel Xeon).", "optB88-vdW single point on a slab in our DFT code, with a search for lower electronic states, 2 runs (78 to 79 atoms): 49 to 63 s each on 16 vCPUs (AMD EPYC).", "RPBE single point on a slab in our DFT code, with a search for lower electronic states, 2 runs (78 to 79 atoms): 42 to 112 s each on 16 vCPUs (AMD EPYC, Intel Xeon).", "rev-vdW-DF2 force constants of an adsorbate by finite differences in our DFT code (79 atoms): 83 s on 16 vCPUs (AMD EPYC)."]}